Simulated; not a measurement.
{"formula": "Ca8AsP3I4", "space_group": "R-3m", "property": "point defect", "of": {"defect": "O on P's site"}, "method": {"name": "DD-RSH-CAM supercell at one k-point, with the atoms held where r²SCAN+rVV10 left them after a search in PBEsol, and corrected for its size", "program": "VASP 6.6.1, with our DFT code for the band gap and the permittivities, and pydefect 0.10.1 for the correction", "known_error": "Seventeen donors' levels were 0.19 eV from measured ones on average, but the six deeper than 0.1 eV were 0.4 off and the worst 1.7."}, "notes": ["Charges from +1 to −1 were calculated, in a supercell of 64 atoms whose images lie 12.4 Å apart. There, at one mean-value k-point, away from Γ, VASP relaxed eleven defect structures with PBEsol, and then, with r²SCAN+rVV10, the best at each charge that the defect held. A relaxation stops, often at its first step in the second functional, once it is predicted to gain under 4 meV more in the first or 8 meV in the second, and that gain is counted. One that runs out of steps may have up to 50 meV left. The size correction (after Kumagai and Oba) uses a static permittivity of 9.9 to 11.7 by axis.", "Only the nearest neighbours are listed, so longer bonds may be left out.", "The remaining notes are on the crystal's structure and ground state.", "The gap in r²SCAN+rVV10 is typically 20 to 30% too narrow, by our tests."], "caution": "Some of these results are doubtful; see the notes after them.", "structure": {"cell": {"a": 8.6, "c": 22.118}, "sites": [["Ca", "6c", 0, 0, 0.2697], ["Ca", "18h", 0.1648, 0.8352, 0.6026], ["As", "3a", 0, 0, 0], ["P", "9e", 0.5, 0, 0], ["I", "3b", 0, 0, 0.5], ["I", "9d", 0.5, 0, 0.5]], "relaxed_in": "r²SCAN+rVV10", "starting_structure": "a calculated one from the Alexandria database"}, "values": {"host_band_gap_eV": 2.75, "stable_charges": [1, 0], "further_charges_may_be_stable": true, "transition_levels": [{"charges": "+1/0", "above_valence_band_eV": null, "below_conduction_band_eV": null}]}, "ground_state": {"method": "r²SCAN+rVV10", "program": "our DFT code", "energy_above_hull_meV_per_atom": 1, "magnetic_order": "none"}, "notes_on_the_results": {"notes": ["VASP then ran DD-RSH-CAM on two of the defect's structures and on the perfect cell, with the atoms held. Those are the states that were stable in r²SCAN or might become so, and the hybrid hasn't tested any other charge. The valence-band top is the perfect cell's highest level, moved by r²SCAN's step from its k-point to the true top, and the gap of 2.7 eV is DD-RSH-CAM's by our DFT code. These values leave out spin–orbit coupling, which narrows the ground state's gap by 0.06 eV. DD-RSH-CAM's share of exact exchange falls from 100% at short range to 18% at long range, which is the inverse of the crystal's electronic permittivity, and is half way between at 0.4 Å.", "As the Fermi level rises through the gap, the defect's charge goes from +1 to 0. (+1/0) isn't settled: at a charge of 0, the search for a trapped electron found only one that has at most a quarter of its orbital on any one atom, and whose depth this method can't give. Such a carrier can still be a small polaron that one atom shares with its neighbours. By r²SCAN or r²SCAN+rVV10, with the self-interaction taken out, most that we examined had over two thirds of their orbital on seven atoms. It isn't known whether the defect can turn negative.", "Counting from the valence-band top, the study from r²SCAN+rVV10's energies, in HSE06's gap of 2.3 eV, has (+1/0) not settled.", "At a charge of +1, it has 3 Ca at 2.26 Å, where P had 6 Ca at 2.85 Å (of which 3 Ca are now 3.40 to 3.51 Å away), and lies 0.6 Å off the site.", "In DD-RSH-CAM some of the charge is in a band at a charge of 0, so that state is left out.", "At a charge of −1 the extra electrons spread widely from each of the search's usual starting structures that settled in PBEsol, whose conduction band lies too low. So four distorted starting structures were relaxed again at a k-point where that band lies 0.35 eV higher. None gave a settled structure with those electrons localised in the gap. A DX centre isn't ruled out.", "These further numbers aren't settled. A state at a charge of 0 isn't counted, since some of the charge is in a band. If it is counted, then by DD-RSH-CAM's own states, at +1 and 0, (+1/0) lies 0.01 eV below the conduction-band bottom. The energy of an electron in a wide orbital depends on the cell. At its one k-point, the perfect crystal's lowest empty level lies 0.42 eV above the conduction-band bottom, and the electron gains up to 0.26 eV by exchange with itself."]}, "run_times": {"this_property": ["Our DFT code, r²SCAN DFPT permittivity and Born charges with their ground state (16 atoms, 50 k-points, further k-points of its own for the field's response): 37 s on 16 vCPUs (Intel Xeon).", "Our DFT code, RPA@r²SCAN dielectric matrix at one q-point with its ground state (16 atoms, 1 k-point, 1,970 empty bands, 150 eV screening cutoff): 48 s on 16 vCPUs (Intel Xeon).", "Our DFT code, DD-RSH-CAM single point (16 atoms, 25 k-points): 58 s on 16 vCPUs (Intel Xeon).", "Our DFT code, r²SCAN single point, 2 runs (16 atoms): 11 s (25 k-points) and 24 s (108 k-points) on 4 vCPUs (Intel Xeon).", "Our DFT code, r²SCAN single point with band energies (16 atoms, 25 k-points, bands at 35 k-points): 10 s on 16 vCPUs (Intel Xeon).", "Our DFT code, r²SCAN single point with band energies, 2 runs (16 atoms): 10 s (25 k-points, bands at 3 k-points) and 22 s (50 k-points, bands at 4 k-points) on 4 vCPUs (Intel Xeon).", "Our DFT code, HSE06 single point (16 atoms, 25 k-points): 54 s on 16 vCPUs (Intel Xeon).", "Our DFT code, r²SCAN DFPT Γ-point phonons, permittivity and Born charges with their ground state (16 atoms, 50 k-points, further k-points of its own for the field's response): 1.8 min on 16 vCPUs (Intel Xeon).", "pydefect, finite-size charge corrections, 15 runs: 2 to 3 s each on 4 vCPUs, summing to 31 s.", "Its runs, timed or not, include those on the perfect crystal, and the semilocal search for the defect's structures."]}}